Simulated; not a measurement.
{"molecule": "Mo(CO)5(PMe3)", "what": "How pentacarbonyl(trimethylphosphine)molybdenum ionises, takes up an electron and breaks into ions, in the gas", "formula": "C8H9MoO5P", "ligands": {"CO": "carbonyl", "PMe3": "trimethylphosphine"}, "about": "Each species is calculated as one molecule in vacuum, in its lowest form found. Molecules are chosen to fill series, and some have never been made.", "series": ["The ions of Mo(CO)5L (L neutral), in the gas", "The ions of Mo(CO)ₙ(PMe3), in the gas", "Ions by the loss of CO from Mo(CO)5L (L neutral), in the gas", "Ions by the loss of CO from Mo(CO)ₙ(PMe3), in the gas", "Ions by the loss of L from Mo(CO)5L (L neutral), in the gas", "Ions by the loss of PMe3 from Mo(CO)ₙ(PMe3), in the gas"], "method": {"program": "PySCF 2.15.1, with density fitting. Our own code converges most of its orbitals, by direct minimisation, moves the atoms, and does some of its sums in a faster order.", "structures": "Relaxed in ωB97X-D3(BJ) and def2-TZVP (def2-SVP on C and H past 12 atoms), with core potentials beyond Kr, and with diffuse s and p functions for an anion. Differences of its forces gave the harmonic vibrations. Hirshfeld's charges and spins rest on spherical, spin-restricted Hartree–Fock atoms in their ground configurations, with fractional fillings.", "search": "A neutral's shapes, conformers and spins were searched with the learned potential OrbMol-v2, and then with DFT. Each ion was relaxed in its likely spins, first in def2-SVP, from the neutral's structure, from forms that the potential proposed and, with up to 8 atoms, from stretched and bent ones. It's the lowest form that any start reached, even if its bonds changed. Other isomers weren't searched for, and may lie lower. A second search for Mo(CO)5(PMe3)⁻ started with a neutral ligand pulled off.", "energies": "Differences of single points on those structures, with all electrons and scalar relativity (X2C), in x2c-TZVPPall with diffuse s, p and d functions (on H, x2c-TZVPall with a diffuse s). Each electronic state is the lowest found in ωB97X-D3(BJ), and the other methods start from it. Open shells are unrestricted, and so is a singlet where that was found to lower it. The main method is ωB97M-V, whose VV10 term is added after convergence, and B2GP-PLYP is a double hybrid. Each species has the spin that is lowest in ωB97M-V, unless all three other functionals put another lower. PBE0, and r²SCAN more so, tend to spread a hole or an extra electron too widely, which makes such ions too stable. An anion counts only if it holds its electron, in ωB97M-V and at its own structure, since the energy of one that doesn't depends on the basis.", "shared_terms": "Every method's value includes the same spin–orbit shift, from two-component X2C with Boettger's screening, in a split-valence basis, with 30% exact and 70% non-collinear Slater exchange, whose spin part is scaled where a transition metal's spin would otherwise change. In tests that scaling itself lowered a state by up to 0.14 eV (2% of an ionisation energy), and which states had it isn't recorded. The shift can also miss much of a degenerate level's lowering, which matters most in small radicals of heavy metals. Adiabatic values and thresholds are for 0 K, with the same unscaled zero-point energies. Vertical ones have none. An affinity is positive where the anion lies below the neutral.", "neutrals_whose_search_was_refined_in_PBE0-D3(BJ)_in_dft": ["Mo(CO)5(PMe3)", "Mo(CO)4(PMe3)", "CO", "Mo(CO)5", "PMe3"]}, "checks_against_measurements": ["On 24 measured vertical ionisation energies of transition metals' compounds (d⁰ and d¹⁰ halides and oxides, metallocenes and two carbonyls), ωB97M-V is off by a mean of 0.22 eV (2.3%), which passes the limit of 5% that was set beforehand, as do its trends. It had no case like this one, so this counts as unchecked.", "On 23 measured adiabatic ionisation energies of transition metals' compounds (small oxides, carbonyls, Cp compounds and three monofluorides), ωB97M-V is off by a mean of 0.22 eV (2.9%), which passes the limit of 5% that was set beforehand, as do its trends. It had no case like this one, so this counts as unchecked.", "On 36 measured adiabatic electron affinities of transition metals' compounds (mostly oxides and carbonyls, with only two halides), ωB97M-V is off by a mean of 0.20 eV (9.8%), which passes the limit of 12% that was set beforehand, as do its trends. It had no case like this one, so this counts as unchecked.", "On 14 measured vertical detachment energies (two thirds of them of metal halides' closed-shell anions), ωB97M-V is off by a mean of 0.13 eV (2.7%), but that is too few to judge. It gave no value for 1 more. Its mean signed error is -2.0%, and its largest is 0.22 eV. Its differences between related molecules are 17% off, and 5 of the 5 that are clearly not zero have the right sign. The other methods' mean errors are PBE0-D3(BJ) 11.1% on 14, r²SCAN-D4 15.0% on 14, B2GP-PLYP-D3(BJ) 5.4% on 14, CCSD(T) 1.2% on 14.", "On 16 measured thresholds of dissociative ionisation (of halomethanes, three hydrides and three carbonyls), ωB97M-V is off by a mean of 0.25 eV (2.1%), which passes the limit of 3% that was set beforehand, as do its trends. It had no case like this one, so this counts as unchecked.", "Vertical affinities and the other thresholds have no check of their own."], "check_of_the_search": "120 of these molecules, of up to 25 atoms, were drawn at random and calculated again from other starts, with twice the search. Of 63 main-group ones, 59 kept their ionisation energies and adiabatic affinity within 0.05 eV (about 0.5% of an ionisation energy), and in 1 a value changed by over 0.2 eV or only one search found the ion. Of 57 with a transition metal, 54 kept their ionisation energies and adiabatic affinity within 0.05 eV (about 0.5% of an ionisation energy), and in none a value changed by over 0.2 eV or only one search found the ion.", "check_in_a_second_code": "Psi4 1.11 repeated ωB97M-V's single points for 56 small molecules drawn at random, from its own first guess and with no search for the electronic state. Of 99 adiabatic ionisation energies and affinities, 88 agree within 0.02 eV (about 0.2% of an ionisation energy, or 1% of an affinity), and 9 differ by over 0.1 eV. In 8 of those Psi4's total energies are the higher, as they would be if it stopped in a higher state. The median difference is 0.3 meV. ", "doubts": ["Some of these results are doubtful; see the notes after them."], "ionisation": {"vertical_ionisation_energy": {"eV": {"ωB97M-V": 7.5, "PBE0-D3(BJ)": 7.75, "r²SCAN-D4": 7.85, "B2GP-PLYP-D3(BJ)": 7.88}, "agreement": "They agree on its sign, and span 0.38 eV (5% of ωB97M-V's).", "of_which_eV": {"spin–orbit": -0.01}}, "adiabatic_ionisation_energy": {"eV": {"ωB97M-V": 7.12, "PBE0-D3(BJ)": 7.47, "r²SCAN-D4": 7.61, "B2GP-PLYP-D3(BJ)": 7.63}, "agreement": "They agree on its sign, and span 0.51 eV (7% of ωB97M-V's).", "of_which_eV": {"zero-point": -0.03, "spin–orbit": 0.0}}, "the_ion's_relaxation_from_the_neutral's_structure_in_ωB97M-V_eV": -0.36, "the_orbital_that_is_emptied_in_ωB97M-V": {"percent_on": {"Mo 4d": 67, "O 2p": 17, "C 2p": 14}, "rms_radius_Å": 1.9, "without_that_electron_it_is_a": "doublet"}}, "attachment": {"adiabatic_electron_affinity": {"the_ion_is": "loosely held pieces", "eV": {"ωB97M-V": 0.09, "PBE0-D3(BJ)": 0.22, "r²SCAN-D4": 0.42, "B2GP-PLYP-D3(BJ)": -0.02}, "agreement": "They leave its sign open, as one is within 0.05 eV of zero, and span 0.44 eV (489% of ωB97M-V's).", "of_which_eV": {"zero-point": 0.09, "spin–orbit": 0.0}}, "anion's_vertical_detachment_energy": {"the_ion_is": "loosely held pieces", "eV": {"ωB97M-V": 2.13, "PBE0-D3(BJ)": 2.29, "r²SCAN-D4": 2.29, "B2GP-PLYP-D3(BJ)": 2.19}, "agreement": "They agree on its sign, and span 0.16 eV (8% of ωB97M-V's).", "of_which_eV": {"spin–orbit": 0.0}}, "the_extra_electron's_orbital_in_the_relaxed_anion_in_ωB97M-V": {"percent_on": {"C 2p": 45, "Mo 4d": 20, "O 2p": 18, "beyond the free atoms' filled and partly filled shells": 8}, "rms_radius_Å": 2.3, "without_that_electron_it_is_a": "singlet"}, "notes": ["At the neutral's structure, Mo(CO)5(PMe3)⁻ isn't bound in these calculations, so no vertical affinity is given.", "Mo(CO)5(PMe3)⁻ has 1 stretched or broken Mo–P bond (4.85 Å). Without the long bond, its pieces are C5MoO5 (Hirshfeld charge -0.92) and C3H9P (Hirshfeld charge -0.08).", "A spectrum is unlikely to show the adiabatic value, since that form is so unlike the neutral, and a barrier may lie between them.", "With its dipole of 5.1 D in ωB97M-V, the neutral may hold an electron very weakly at its own structure, farther out than these bases reach."]}, "breaking": {"a_threshold_is": "The least energy that an electron has to bring, for two parts at rest in their lowest forms. An ion can appear later than that, since no barrier or rate of breaking is calculated, and attachment happens only at the molecule's resonances, which aren't calculated either. A negative threshold means that the step gives out energy. To break a bond into neutrals or an ion pair, an electron usually has to excite the molecule first, which can take several eV more than the energy given. Only the breaks that are listed were calculated, and another, such as one within a ligand or the loss of H2 or HX, may need less.", "breaks": [{"parts": [{"species": "Mo(CO)4(PMe3)", "name": "tetracarbonyl(trimethylphosphine)molybdenum", "spins": {"Mo(CO)4(PMe3)": "singlet", "Mo(CO)4(PMe3)⁺": "doublet", "Mo(CO)4(PMe3)⁻": "doublet"}, "in_ωB97M-V_eV": {"adiabatic ionisation energy": 6.96, "adiabatic electron affinity": 1.26}}, {"species": "CO", "name": "carbon monoxide", "spins": {"CO": "singlet", "CO⁺": "doublet"}, "in_ωB97M-V_eV": {"adiabatic ionisation energy": 14.21}, "notes": ["No form of CO⁻ was found that holds its electron and lies less than 1 eV above CO, in ωB97X-D3(BJ) and without zero-point energy."]}], "thresholds": [{"bond dissociation energy at 0 K": "Mo(CO)5(PMe3) → Mo(CO)4(PMe3) + CO", "eV": {"ωB97M-V": 1.63, "PBE0-D3(BJ)": 1.81, "r²SCAN-D4": 1.82, "B2GP-PLYP-D3(BJ)": 1.82}, "agreement": "They agree on its sign, and span 0.19 eV (12% of ωB97M-V's).", "of_which_eV": {"zero-point": -0.09, "spin–orbit": 0.0}}, {"dissociative ionisation": "e⁻ + Mo(CO)5(PMe3) → Mo(CO)4(PMe3)⁺ + CO + 2 e⁻", "eV": {"ωB97M-V": 8.59, "PBE0-D3(BJ)": 9.07, "r²SCAN-D4": 9.22, "B2GP-PLYP-D3(BJ)": 9.27}, "agreement": "They agree on its sign, and span 0.68 eV (8% of ωB97M-V's).", "of_which_eV": {"zero-point": -0.12, "spin–orbit": 0.0}, "dissociation_energy_of_Mo(CO)5(PMe3)⁺_into_these_in_ωB97M-V_eV": 1.47}, {"dissociative ionisation": "e⁻ + Mo(CO)5(PMe3) → Mo(CO)4(PMe3) + CO⁺ + 2 e⁻", "eV": {"ωB97M-V": 15.84, "PBE0-D3(BJ)": 15.79, "r²SCAN-D4": 15.65, "B2GP-PLYP-D3(BJ)": 15.84}, "agreement": "They agree on its sign, and span 0.19 eV (1% of ωB97M-V's).", "of_which_eV": {"zero-point": -0.09, "spin–orbit": 0.0}, "dissociation_energy_of_Mo(CO)5(PMe3)⁺_into_these_in_ωB97M-V_eV": 8.73}, {"dissociative attachment": "e⁻ + Mo(CO)5(PMe3) → Mo(CO)4(PMe3)⁻ + CO", "eV": {"ωB97M-V": 0.37, "PBE0-D3(BJ)": 0.39, "r²SCAN-D4": 0.27, "B2GP-PLYP-D3(BJ)": 0.4}, "agreement": "They agree on its sign, and span 0.13 eV (35% of ωB97M-V's).", "of_which_eV": {"zero-point": -0.14, "spin–orbit": 0.0}, "dissociation_energy_of_Mo(CO)5(PMe3)⁻_into_these_in_ωB97M-V_eV": 0.46}, {"ion pair": "e⁻ + Mo(CO)5(PMe3) → Mo(CO)4(PMe3)⁻ + CO⁺ + e⁻", "eV": {"ωB97M-V": 14.58, "PBE0-D3(BJ)": 14.37, "r²SCAN-D4": 14.1, "B2GP-PLYP-D3(BJ)": 14.43}, "agreement": "They agree on its sign, and span 0.48 eV (3% of ωB97M-V's).", "of_which_eV": {"zero-point": -0.13, "spin–orbit": 0.0}}]}, {"parts": [{"species": "Mo(CO)5", "name": "pentacarbonylmolybdenum", "spins": {"Mo(CO)5": "singlet", "Mo(CO)5⁺": "doublet", "Mo(CO)5⁻": "doublet"}, "in_ωB97M-V_eV": {"adiabatic ionisation energy": 7.85, "adiabatic electron affinity": 1.77}}, {"species": "PMe3", "name": "trimethylphosphine", "spins": {"PMe3": "singlet", "PMe3⁺": "doublet"}, "in_ωB97M-V_eV": {"adiabatic ionisation energy": 7.79}, "notes": ["No form of PMe3⁻ was found that holds its electron and lies less than 1 eV above PMe3, in ωB97X-D3(BJ) and without zero-point energy."]}], "thresholds": [{"bond dissociation energy at 0 K": "Mo(CO)5(PMe3) → Mo(CO)5 + PMe3", "eV": {"ωB97M-V": 1.93, "PBE0-D3(BJ)": 2.07, "r²SCAN-D4": 1.98, "B2GP-PLYP-D3(BJ)": 2.26}, "agreement": "They agree on its sign, and span 0.33 eV (17% of ωB97M-V's).", "of_which_eV": {"zero-point": -0.07, "spin–orbit": 0.0}}, {"dissociative ionisation": "e⁻ + Mo(CO)5(PMe3) → Mo(CO)5⁺ + PMe3 + 2 e⁻", "eV": {"ωB97M-V": 9.79, "PBE0-D3(BJ)": 10.37, "r²SCAN-D4": 10.47, "B2GP-PLYP-D3(BJ)": 10.66}, "agreement": "They agree on its sign, and span 0.87 eV (9% of ωB97M-V's).", "of_which_eV": {"zero-point": -0.1, "spin–orbit": -0.01}, "dissociation_energy_of_Mo(CO)5(PMe3)⁺_into_these_in_ωB97M-V_eV": 2.67}, {"dissociative ionisation": "e⁻ + Mo(CO)5(PMe3) → Mo(CO)5 + PMe3⁺ + 2 e⁻", "eV": {"ωB97M-V": 9.72, "PBE0-D3(BJ)": 9.65, "r²SCAN-D4": 9.49, "B2GP-PLYP-D3(BJ)": 9.94}, "agreement": "They agree on its sign, and span 0.45 eV (5% of ωB97M-V's).", "of_which_eV": {"zero-point": -0.09, "spin–orbit": 0.0}, "dissociation_energy_of_Mo(CO)5(PMe3)⁺_into_these_in_ωB97M-V_eV": 2.6}, {"dissociative attachment": "e⁻ + Mo(CO)5(PMe3) → Mo(CO)5⁻ + PMe3", "eV": {"ωB97M-V": 0.16, "PBE0-D3(BJ)": 0.07, "r²SCAN-D4": -0.16, "B2GP-PLYP-D3(BJ)": 0.3}, "agreement": "They disagree on its sign, and span 0.46 eV (288% of ωB97M-V's).", "of_which_eV": {"zero-point": -0.11, "spin–orbit": 0.0}, "dissociation_energy_of_Mo(CO)5(PMe3)⁻_into_these_in_ωB97M-V_eV": 0.25}, {"ion pair": "e⁻ + Mo(CO)5(PMe3) → Mo(CO)5⁻ + PMe3⁺ + e⁻", "eV": {"ωB97M-V": 7.95, "PBE0-D3(BJ)": 7.64, "r²SCAN-D4": 7.35, "B2GP-PLYP-D3(BJ)": 7.98}, "agreement": "They agree on its sign, and span 0.63 eV (8% of ωB97M-V's).", "of_which_eV": {"zero-point": -0.12, "spin–orbit": 0.0}}]}], "notes": ["In ωB97M-V the lowest dissociative ionisation here is e⁻ + Mo(CO)5(PMe3) → Mo(CO)4(PMe3)⁺ + CO + 2 e⁻, at 8.59 eV. It's the lowest in the other methods too.", "In ωB97M-V the lowest dissociative attachment here is e⁻ + Mo(CO)5(PMe3) → Mo(CO)5⁻ + PMe3, at 0.16 eV. It's the lowest in the other methods too."]}, "structures": [{"species": "Mo(CO)5(PMe3)", "spin": "singlet", "in_ωB97X-D3(BJ)": {"parts": [{"part": "Mo", "count": 1, "Hirshfeld_charge_e": 0.13}, {"part": "CO", "count": 4, "distances_Å": {"Mo–C": 2.043}, "Hirshfeld_charge_e": -0.07}, {"part": "CO", "count": 1, "distances_Å": {"Mo–C": 2.023}, "Hirshfeld_charge_e": -0.09}, {"part": "PMe3", "count": 1, "distances_Å": {"Mo–P": 2.461}, "Hirshfeld_charge_e": 0.23}], "angles_degrees": {"C–Mo–C": [90, 91, 92, 177, 178], "C–Mo–P": [87, 89, 90, 178]}, "zero_point_energy_eV": 4.293, "atoms_Å": "Mo 0.000 0.000 0.000; C -0.051 1.183 1.665; O -0.097 1.847 2.597; C -0.003 -1.191 -1.662; O -0.019 -1.858 -2.592; C 2.014 -0.139 0.127; O 3.156 -0.213 0.197; C 0.133 1.656 -1.186; O 0.169 2.587 -1.852; C -0.235 -1.655 1.180; O -0.389 -2.580 1.836; C -3.454 -0.876 0.860; P -2.444 0.231 -0.175; C -3.150 -0.032 -1.833; C -3.101 1.874 0.261; H -3.233 -1.921 0.598; H -4.530 -0.687 0.725; H -3.188 -0.727 1.916; H -2.677 0.664 -2.542; H -2.931 -1.057 -2.166; H -4.239 0.127 -1.841; H -2.842 2.106 1.304; H -4.195 1.917 0.141; H -2.636 2.634 -0.383"}}, {"species": "Mo(CO)5(PMe3)⁺", "spin": "doublet", "⟨S²⟩_in_ωB97M-V": 0.75, "starts_relaxed": {"by the learned potential": 28, "by DFT": 2}, "in_ωB97X-D3(BJ)": {"parts": [{"part": "Mo", "count": 1, "Hirshfeld_charge_e": 0.26, "Hirshfeld_spin": 0.69}, {"part": "CO", "count": 4, "distances_Å": {"Mo–C": 2.092}, "Hirshfeld_charge_e": 0.06, "Hirshfeld_spin": 0.05}, {"part": "CO", "count": 1, "distances_Å": {"Mo–C": 2.114}, "Hirshfeld_charge_e": 0.09, "Hirshfeld_spin": 0.1}, {"part": "PMe3", "count": 1, "distances_Å": {"Mo–P": 2.509}, "Hirshfeld_charge_e": 0.42, "Hirshfeld_spin": 0.04}], "angles_degrees": {"C–Mo–C": [84, 89, 94, 95, 96, 177], "C–Mo–P": [87, 90, 175]}, "zero_point_energy_eV": 4.264, "atoms_Å": "Mo 0.000 0.000 0.000; C 0.033 1.556 1.397; O 0.026 2.417 2.132; C -0.146 -1.548 -1.387; O -0.255 -2.403 -2.122; C 2.105 -0.195 -0.035; O 3.230 -0.299 -0.070; C 0.139 1.540 -1.397; O 0.187 2.400 -2.133; C -0.250 -1.523 1.411; O -0.413 -2.360 2.157; C -3.447 -1.114 0.585; P -2.492 0.229 -0.171; C -3.058 0.263 -1.895; C -3.181 1.740 0.555; H -3.155 -2.077 0.141; H -4.524 -0.957 0.425; H -3.251 -1.152 1.667; H -2.605 1.111 -2.428; H -2.775 -0.667 -2.407; H -4.153 0.367 -1.928; H -2.981 1.763 1.636; H -4.269 1.782 0.395; H -2.717 2.623 0.092"}}, {"species": "Mo(CO)5(PMe3)⁻", "spin": "doublet", "⟨S²⟩_in_ωB97M-V": 0.76, "spins_relaxed": ["doublet", "quartet"], "starts_relaxed": {"by the learned potential": 22, "by DFT": 7}, "in_ωB97X-D3(BJ)": {"parts": [{"part": "Mo", "count": 1, "Hirshfeld_charge_e": 0.14, "Hirshfeld_spin": 0.28}, {"part": "CO", "count": 4, "distances_Å": {"Mo–C": 2.032}, "Hirshfeld_charge_e": -0.2, "Hirshfeld_spin": 0.17}, {"part": "CO", "count": 1, "distances_Å": {"Mo–C": 1.939}, "Hirshfeld_charge_e": -0.25, "Hirshfeld_spin": -0.04}, {"part": "PMe3", "count": 1, "distances_Å": {"Mo–P": 4.853}, "Hirshfeld_charge_e": -0.08, "Hirshfeld_spin": 0.11}], "angles_degrees": {"C–Mo–C": [89, 90, 94, 95, 171], "C–Mo–P": [75, 80, 91, 96, 168]}, "zero_point_energy_eV": 4.198, "atoms_Å": "Mo 0.000 0.000 0.000; C -0.192 1.182 1.641; O -0.295 1.858 2.576; C -0.134 -1.192 -1.637; O -0.209 -1.873 -2.572; C 1.939 0.039 0.005; O 3.102 0.063 0.007; C -0.186 1.638 -1.183; O -0.296 2.572 -1.859; C -0.130 -1.645 1.187; O -0.196 -2.584 1.862; C -4.058 -1.162 -0.072; P -4.757 0.320 -0.906; C -3.956 1.637 0.095; C -3.677 0.368 -2.393; H -4.495 -1.262 0.933; H -2.960 -1.094 0.021; H -4.314 -2.066 -0.647; H -4.131 2.617 -0.375; H -4.401 1.658 1.103; H -2.870 1.470 0.187; H -3.926 -0.473 -3.058; H -2.612 0.305 -2.117; H -3.850 1.305 -2.945"}}], "notes_on_the_results": {"doubts": ["ωB97M-V lies 0.59 eV outside the other functionals' range for e⁻ + Mo(CO)5(PMe3) → Mo(CO)5⁺ + PMe3 + 2 e⁻ (and over 0.3 eV for the adiabatic ionisation energy and 1 more threshold), so the main value is unsure. In smaller compounds of transition metals where it did so, CCSD(T) usually lay towards the others."]}, "run_times": ["ωB97X-D3(BJ) relaxations of a neutral species, with its vibrations, and its single points in four functionals and with spin–orbit coupling, and its ions at that structure, its Hartree–Fock orbitals and its dipole in small fields, in PySCF, 2 runs (22 to 24 atoms): 2,314 to 2,648 s each on 16 vCPUs (AMD EPYC).", "search over the ions' shapes, conformers and spins, with the learned potential OrbMol-v2, 4 runs (11 to 24 atoms): 29 to 241 s each on 4 vCPUs (AMD EPYC, Intel Xeon).", "ωB97X-D3(BJ) relaxations of a cation, with its vibrations, and its single points in four functionals and with spin–orbit coupling, in PySCF, 2 runs (22 to 24 atoms): 3,963 to 4,609 s each on 16 vCPUs (AMD EPYC).", "ωB97X-D3(BJ) relaxations of an anion, with its vibrations, and its single points in four functionals and with spin–orbit coupling, in PySCF, 2 runs (22 to 24 atoms): 6,149 to 7,838 s each on 16 vCPUs (AMD EPYC).", "ωB97X-D3(BJ) relaxations of an anion, with its vibrations, and its single points in four functionals and with spin–orbit coupling, in PySCF (24 atoms): 12,676 s on 32 vCPUs (AMD EPYC).", "ωB97X-D3(BJ) relaxations of a neutral species, with its vibrations, and its single points in four functionals and with spin–orbit coupling, and its ions at that structure, its Hartree–Fock orbitals and its dipole in small fields, in PySCF, 2 runs (2 to 13 atoms): 21 to 248 s each on 4 vCPUs (AMD EPYC).", "ωB97X-D3(BJ) relaxations of a cation, with its vibrations, and its single points in four functionals and with spin–orbit coupling, in PySCF, 2 runs (2 to 13 atoms): 26 to 298 s each on 4 vCPUs (AMD EPYC).", "ωB97X-D3(BJ) relaxations of an anion, in PySCF, 2 runs (2 to 13 atoms): 14 to 48 s each on 4 vCPUs (AMD EPYC).", "ωB97X-D3(BJ) relaxations of a neutral species, with its vibrations, and its single points in four functionals and with spin–orbit coupling, and its ions at that structure, its Hartree–Fock orbitals and its dipole in small fields, in PySCF (11 atoms): 2,296 s on 8 vCPUs (Intel Xeon).", "ωB97X-D3(BJ) relaxations of a cation, with its vibrations, and its single points in four functionals and with spin–orbit coupling, in PySCF (11 atoms): 4,639 s on 8 vCPUs (AMD EPYC).", "ωB97X-D3(BJ) relaxations of an anion, with its vibrations, and its single points in four functionals and with spin–orbit coupling, in PySCF (11 atoms): 5,118 s on 8 vCPUs (Intel Xeon)."]}